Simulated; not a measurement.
{"material": "ScCu", "structure_type": "space group Pm-3m", "space_group": "Pm-3m (221)", "method": "Plane-wave PAW DFT, on a perfect, fully ordered crystal. r²SCAN, PBEsol and RPBE each relaxed it at 0 K within its space group, and searched its primitive cell for a lower electronic or magnetic state. Each keeps its own lattice. The main method is r²SCAN, whose lattice and moments any further method takes, with no such search. Spin–orbit coupling is left out unless it's named. Each film or square line is a flawless single crystal at 295 K, with the bulk's bands, and with walls that are assumed to scatter every electron diffusely. Grain boundaries, liners, surface states and confinement are left out, so the narrowest widths only show that model's limit. It's solved in the relaxation-time approximation, in which each state takes the transport time of the nearest patch of the Fermi surface in the bulk's full Boltzmann solution for scattering by phonons. A mean is over 192 evenly spread orientations, as for long grains in series.", "lab_check": "This model passed its lab check on elemental metals' films. With diffuse faces the main method differed from 16 measured rises in resistivity of thin single-crystal films, of 6 elemental metals and nearly all from one laboratory, by 39% on average (12 too low), where our limit for passing is 50%, and gave about half of the one magnet's. It differed from 12 less certain values by a factor of 1.5 on average. An earlier study of this model missed a stricter limit on more films. Lines are unchecked. No compound has a firm check.", "conventional_cell_by_method": {"r²SCAN": {"a_A": 3.2369}, "PBEsol": {"a_A": 3.2094}, "RPBE": {"a_A": 3.297}}, "primitive_cell_in_r²SCAN": {"vectors_A": [[3.2369, 0.0, 0.0], [0.0, 3.2369, 0.0], [0.0, 0.0, 3.2369]], "fractional_sites": [["Sc", 0.0, 0.0, 0.0], ["Cu", 0.5, 0.5, 0.5]]}, "largest_difference_from_a_fuller_solution_on_the_Cartesian_axes_at_5_to_20_nm_percent": {"r²SCAN": 1.3, "PBEsol": 1.3, "RPBE": 1.2}, "widths_nm": [2, 3, 4, 5, 7, 10, 15, 20, 30, 50], "mean_resistivity_uohm_cm": {"r²SCAN": {"bulk": 22.6, "film": [46.2, 38.5, 34.4, 31.9, 29.1, 27.0, 25.4, 24.6, 23.9, 23.4], "line": [70.9, 54.4, 46.1, 41.1, 35.4, 31.3, 28.2, 26.7, 25.2, 24.1]}, "PBEsol": {"bulk": 21.2, "film": [45.2, 37.4, 33.3, 30.8, 27.9, 25.7, 24.1, 23.3, 22.6, 22.0], "line": [70.6, 53.7, 45.3, 40.2, 34.4, 30.2, 27.0, 25.4, 23.9, 22.8]}, "RPBE": {"bulk": 19.3, "film": [44.4, 36.3, 32.1, 29.5, 26.4, 24.1, 22.3, 21.5, 20.7, 20.1], "line": [71.3, 53.6, 44.8, 39.4, 33.3, 28.8, 25.4, 23.7, 22.1, 20.9]}}, "least_and_most_of_the_orientations_tried_in_r²SCAN_uohm_cm": {"film": {"5 nm": [27.7, 35.7], "10 nm": [25.2, 28.7], "20 nm": [23.8, 25.4]}, "line": {"5 nm": [33.0, 44.7], "10 nm": [27.7, 32.8], "20 nm": [25.1, 27.3]}}, "by_top_face_in_r²SCAN_uohm_cm": {"(001), with the current along [100]": {"film": {"5 nm": 27.7, "10 nm": 25.2, "20 nm": 23.8}, "line": {"5 nm": 33.1, "10 nm": 27.7, "20 nm": 25.1}}, "(001), with the current at right angles to [100]": {"film": {"5 nm": 27.7, "10 nm": 25.2, "20 nm": 23.8}, "line": {"5 nm": 33.1, "10 nm": 27.7, "20 nm": 25.1}}, "(110), with the current along [001]": {"film": {"5 nm": 28.4, "10 nm": 25.4, "20 nm": 23.9}, "line": {"5 nm": 33.0, "10 nm": 27.9, "20 nm": 25.2}}, "(110), with the current at right angles to [001]": {"film": {"5 nm": 35.7, "10 nm": 28.7, "20 nm": 25.4}, "line": {"5 nm": 41.0, "10 nm": 31.3, "20 nm": 26.6}}, "(111), with the current along [10-1]": {"film": {"5 nm": 33.5, "10 nm": 27.7, "20 nm": 25.0}, "line": {"5 nm": 41.4, "10 nm": 31.6, "20 nm": 26.9}}, "(111), with the current at right angles to [10-1]": {"film": {"5 nm": 33.5, "10 nm": 27.7, "20 nm": 25.0}, "line": {"5 nm": 42.0, "10 nm": 31.6, "20 nm": 26.8}}}, "mean_resistivity_of_a_10_nm_line": {"range_across_methods_as_percent_of_their_mean": 8.2, "over_copper's_in_the_same_functional": {"r²SCAN": 3.85, "PBEsol": 3.76, "RPBE": 3.32}}, "mean_resistivity_of_a_5_nm_line": {"range_across_methods_as_percent_of_their_mean": 4.1, "over_copper's_in_the_same_functional": {"r²SCAN": 2.83, "PBEsol": 2.8, "RPBE": 2.55}}, "run_times": ["r²SCAN relaxation of the crystal, with a search for lower electronic states, in the DFT code (2 atoms): 13 s on 32 vCPUs (AMD EPYC).", "PBEsol relaxation of the crystal, with a search for lower electronic states, in the DFT code (2 atoms): 9 s on 32 vCPUs (AMD EPYC).", "RPBE relaxation of the crystal, with a search for lower electronic states, in the DFT code (2 atoms): 12 s on 32 vCPUs (AMD EPYC).", "r²SCAN phonons and phonon-limited resistivity, in the DFT code (2 atoms): 189 s on 32 vCPUs (AMD EPYC 9755).", "PBEsol phonons and phonon-limited resistivity, in the DFT code (2 atoms): 153 s on 32 vCPUs (Intel Xeon).", "RPBE phonons and phonon-limited resistivity, in the DFT code (2 atoms): 103 s on 32 vCPUs (Intel Xeon)."]}